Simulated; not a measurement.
{"formula": "Cr2ZrO7", "space_group": "Pnnm", "property": "magnetic ordering temperature, exchange couplings and magnons", "method": {"name": "r²SCAN linear response, with a classical Monte Carlo", "program": "The DFT code and UppASD 6.0.2"}, "notes": ["The spins are turned slightly, with all the electrons free to relax, and the energy is mapped on E = −Σ J e·e over pairs of unit vectors, so a positive J favours parallel spins.", "The response leaves out the U with which the crystal was relaxed.", "The Curie–Weiss temperature is much rougher than an ordering temperature, and can have the wrong sign where couplings compete.", "A coupling's neighbours are the number of such pairs that an atom of its first site has, on average.", "The remaining notes are on the crystal's structure and ground state.", "r²SCAN+U can choose the wrong magnetic order, or give one to a crystal that really has none."], "caution": "Some of these results are doubtful; see the notes after them.", "values": {"curie_temperature_K": 29, "mean_field_temperature_K": 513, "curie_weiss_temperature_K": 513, "model_keeps_the_order": true, "magnon_bandwidth_meV": 537, "mean_spins_with_what_they_induce_μB": {"Cr": 1.0}, "chief_couplings": [{"pair": "Cr–Cr", "distance_Å": 3.44, "neighbours": 1, "J_meV": 125.4}, {"pair": "Cr–Cr", "distance_Å": 4.82, "neighbours": 1, "J_meV": 6.4}, {"pair": "Cr–Cr", "distance_Å": 5.21, "neighbours": 4, "J_meV": 1.4}, {"pair": "Cr–Cr", "distance_Å": 5.35, "neighbours": 4, "J_meV": 1.1}]}, "structure": {"cell": {"a": 7.205, "b": 8.91, "c": 5.695}, "sites": [["Cr", "4g", 0.1949, 0.3885, 0], ["Zr", "2a", 0, 0, 0], ["O", "2c", 0, 0.5, 0], ["O", "4g", 0.1279, 0.209, 0], ["O", "8h", 0.1823, 0.9272, 0.2584]], "relaxed_in": "r²SCAN+U (U = 1 eV on Cr)", "starting_structure": "a calculated one from the Open Quantum Materials Database"}, "ground_state": {"method": "r²SCAN+U", "program": "dft", "energy_above_hull_meV_per_atom": 119, "magnetic_order": "ferromagnetic"}, "notes_on_the_results": {"notes": ["An oxide or a halide without a gap is often a false metal, whose couplings can be far from the real crystal's.", "In this calculation it is a metal.", "All of one atom's couplings add up to: Cr +133 meV. The model fades them out between 7 and 14 Å, and each sum is of the faded ones, though the chief couplings are given whole.", "This order isn't quite stable in the model, but cooling it in UppASD finds nothing that is lower by a thousandth of its energy.", "In one direction its order has next to no stiffness, since its layers or chains are hardly coupled or since couplings cancel, and a lone layer or chain of such spins never quite orders. So the Monte Carlo's figure is only an estimate: the temperature at which the order spreads across the finite sample that was simulated, or across one of its layers. Whether and where the real crystal orders would depend on its anisotropy and on quantum fluctuations, which are left out.", "The magnons are from linear spin-wave theory without anisotropy, and some spins twist almost freely, at least in one direction, so no stiffness is given for the long waves. The higher magnons would be broadened by the electrons' spin flips. The model holds these small moments at a fixed size, so its magnons may be far off.", "The response is on a k-mesh of 72 points, with a smearing of 0.05 eV. The DFT code warned that this mesh is coarse for partly filled bands, so the couplings may be far off.", "Moments this small change their size as they turn, which the model leaves out, so the temperatures may be wrong by a factor of two or more.", "The remaining notes are on the crystal's structure and ground state.", "The gap depends on the magnetic order: on the k-points of the final runs in r²SCAN+U, an order with opposed spins at +5.0 meV per Cr has a gap of about 0.4 eV, where the given order has none.", "The crystal comes out as a metal with its U, which suits insulators: a U favours moments, and an order of charges or orbitals that would open a gap can be missed."]}, "run_times": {"this_property": ["r²SCAN single point (20 atoms, 54 k-points, spin-polarised, light settings): 33 s on 4 vCPUs (AMD EPYC).", "r²SCAN single point with exchange couplings (20 atoms, 72 k-points, spin-polarised): 4.6 min on 8 vCPUs (Intel Xeon).", "UppASD, classical Heisenberg Monte Carlo temperature scan with the model's ground state and spin waves (4 spins and 252 couplings per cell, supercells of some thousands of spins): 4.8 min on 2 vCPUs (AMD EPYC).", "UppASD, classical Heisenberg Monte Carlo temperature scan with the model's ground state and spin waves, repeated with runs 16 times as long (4 spins and 252 couplings per cell, supercells of some thousands of spins): 22 min on 4 vCPUs (AMD EPYC).", "Together these used 2.3 vCPU-hours."]}}